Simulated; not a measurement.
{"formula": "Zr2Fe3Ni", "space_group": "P6_3/mmc", "property": "orbital make-up of the electronic states", "method": {"name": "r²SCAN, with Löwdin's projections of the states", "program": "our DFT code", "known_error": "In our tests on 61 crystals, our DFT code and VASP agreed within 0.05 eV on a centre and 1 point on a share nine times in ten, but another choice of orbitals often changes a share by 10 to 60% of itself, and typically moves a centre by 0.1 eV, or by 0.3 for an early metal's d and 0.7 for a metal's p."}, "notes": ["Our DFT code projects the states on free atoms' orbitals, made orthogonal by Löwdin's method, and our own script averages over energy, so counts and shares are approximate.", "A shell's centre is the mean energy of the middle 80% of its filled states, over all its element's atoms, and its marks are the means around their 10% and 90% points. Its count includes its share of the bonds, so a formally empty shell has one too.", "Energies are from the Fermi level, and states are counted down to −12 eV, or −17 for Zr 4d. A shell may have gaps between its marks, so its centre is a mean and needn't be a level. Weight in a distant band can pull a mark far out, and the centre too.", "Densities of states are of both spins, and are converged to about 5%, except beside narrow peaks and in dips. Those at the Fermi level are averaged over about 0.1 eV, so beside a steep edge they take in its tail.", "The rest of the states lies in shells that aren't named, such as most elements' outer s, or in no orbital, as between the atoms. Most metals' empty p shells aren't projected on, so their neighbours' counts and shares take in part of that weight.", "The remaining notes are on the crystal's structure and ground state.", "r²SCAN puts the magnetic metals Cr, Fe and Co too low in energy beside many of their compounds, so one that has been made can seem unstable, most of all where that element is among its competing phases.", "r²SCAN can give a metal moments that are too large, or that the real one lacks, and can choose the wrong order."], "caution": "The crystal's structure or ground state is in some doubt; see the notes after the results.", "structure": {"cell": {"a": 4.948, "c": 8.241}, "sites": [["Zr", "4f", "1/3", "2/3", 0.0628], ["Fe", "6h", 0.831, 0.662, 0.25], ["Ni", "2a", 0, 0, 0]], "relaxed_in": "r²SCAN", "starting_structure": "a calculated one from the Alexandria database"}, "values": {"filled_shells": {"Zr 4d": {"electrons_per_atom": 3.2, "centre_eV": -2.12, "lower_mark_eV": -4.4, "upper_mark_eV": -0.4}, "Fe 3d": {"electrons_per_atom": 6.8, "centre_eV": -2.43, "lower_mark_eV": -4.1, "upper_mark_eV": -0.6}, "Ni 3d": {"electrons_per_atom": 8.8, "centre_eV": -2.17, "lower_mark_eV": -3.5, "upper_mark_eV": -0.8}}, "states_at_the_fermi_level_per_eV_per_atom": 0.61, "mean_states_per_eV_per_atom_in_ranges_from_the_fermi_level": {"−1.5 to 0 eV": 1.21, "−0.3 to 0 eV": 1.04, "0 to 0.3 eV": 0.66, "0 to 1.5 eV": 0.87}, "shares_at_the_fermi_level_percent": {"Fe 3d": 46, "Zr 4d": 26, "Ni 3d": 17, "the rest": 11}, "states_at_the_fermi_level_per_eV_per_atom_of_its_element": {"Zr 4d": 0.47, "Fe 3d": 0.56, "Ni 3d": 0.63}}, "ground_state": {"method": "r²SCAN", "program": "our DFT code", "energy_above_hull_meV_per_atom": 61, "magnetic_order": "antiferromagnetic", "kind_of_order_is_decided_in_this_method": false}, "notes_on_the_results": {"notes": ["Within 1.5 eV of the Fermi level the density of states, per eV and atom and averaged over about 0.1 eV, is highest (1.84) at −1.45 eV. Within 1.5 eV of the Fermi level it is lowest (0.55) at +0.05 eV.", "The remaining notes are on the crystal's structure and ground state.", "The magnetic order is undecided, since the lowest states are too close to rank with confidence."]}, "run_times": {"this_property": ["Our DFT code, r²SCAN single point with density of states (12 atoms, 320 k-points, 1,800-point k-mesh for the density of states, spin-polarised): 81 s on 16 vCPUs (Intel Xeon)."]}}